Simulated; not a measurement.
{"formula": "SrScAsO", "space_group": "Pmc2_1", "property": "lattice thermal conductivity", "of": {"temperature_K": 300}, "method": {"name": "harmonic phonons by finite displacements in r²SCAN", "program": "Our DFT code for the forces and phonopy 4.13 for the interpolation, with our own scripts for the force constants and sums", "known_error": "In our tests of r²SCAN, 11 of 136 crystals with a measured structure had an imaginary mode, and in 7 crystals whose lowest mode was at 20i to 73i cm⁻¹, VASP's lay within 9 cm⁻¹ of it."}, "notes": ["Wavevectors q are in the reciprocal axes of the conventional cell.", "The remaining notes are on the crystal's structure and ground state.", "The gap in r²SCAN is typically 20 to 30% too narrow, by our tests."], "structure": {"cell": {"a": 4.547, "b": 6.989, "c": 6.239}, "sites": [["Sr", "2a", 0, 0.2118, 0], ["Sc", "2b", 0.5, 0.3942, 0.3922], ["As", "2a", 0, 0.238, 0.5073], ["O", "2b", 0.5, 0.3673, 0.0684]], "relaxed_in": "r²SCAN", "starting_structure": "a calculated one from the Open Quantum Materials Database"}, "values": {"conductivity_W_per_m_K": null}, "ground_state": {"method": "r²SCAN", "program": "our DFT code", "energy_above_hull_meV_per_atom": 126, "magnetic_order": "none"}, "notes_on_the_results": {"notes": ["No conductivity was calculated, since the Boltzmann equation needs every phonon to be real.", "There are imaginary modes at 2 of the 10 wavevectors that were calculated. The lowest calculated mode is 16i cm⁻¹ at q = (1/2, 1/2, 0). It has 51% of its kinetic energy on Sr and 39% on As, and moves the atoms mostly along b. So the crystal would probably distort at 0 K, unless zero-point motion prevents it. Heat can make such a structure stable, which harmonic phonons can't show."]}, "run_times": {"this_property": ["Our DFT code, r²SCAN single point, 17 runs (8 atoms, 128 k-points): 34 to 77 s each on 4 vCPUs (Intel Xeon), summing to 17 min.", "Our DFT code, r²SCAN single point, 72 runs: from 9 s (16 atoms, 64 k-points) to 2.0 min (32 atoms, 32 k-points) on 16 vCPUs, summing to 49 min.", "Our DFT code, r²SCAN DFPT permittivity and Born charges with their ground state (8 atoms, 72 k-points, further k-points of its own for the field's response): 27 s on 16 vCPUs (Intel Xeon).", "phonopy, phonon spectrum and thermal properties from given force constants (8 atoms): 2 s on 4 vCPUs (AMD EPYC).", "phonopy, phonon density of states from given force constants (8 atoms): 2 s on 4 vCPUs (AMD EPYC).", "Together these used 14 vCPU-hours."]}}